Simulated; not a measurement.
{"formula": "C17H11CoN3O4", "space_group": "Pc", "property": "surface energy and band edges", "of": {"face": "(0 1 1)", "terminations": ["H, with H at 0.16 Å, H (out of CNH) at 0.53 Å, N at 0.62 Å, 2 C at 1.00 Å, H at 1.16 Å, CH at 1.32 Å, C (out of C2H) at 1.59 Å, H at 1.89 Å, CH at 2.06 Å, C2H at 2.27 Å, H at 2.50 Å, C3H (out of C5H) at 2.82 Å, C at 3.11 Å, C at 3.28 Å, 2 C at 3.37 Å, CON (out of CONH) at 3.67 Å and C at 3.93 Å beneath it as cut", "H, with H (out of CONH) at 0.12 Å, 2 C (out of C5H) at 0.97 Å, CH at 2.12 Å, CH (out of C2H) at 2.26 Å, O at 3.08 Å, CN (out of CNH) at 3.34 Å and C4OH3 at 4.12 Å beneath it as cut"]}, "method": {"name": "r²SCAN+rVV10 on a slab", "program": "dft"}, "notes": ["The cut isn't flat, but goes round some atoms.", "The cut breaks 1.0 Co–N (2.12 Å) bonds per nm², for the two new faces together.", "The slab's two sides differ, so its energy and stress are their means, and any pair of numbers is in the order of the terminations.", "The slab is bare and stoichiometric. A learned potential (PET-OMat) chose its cut.", "The remaining notes are on the crystal's structure and ground state.", "Without a U, the gap in r²SCAN+rVV10 of a compound with moments on an open d shell can be several times too narrow.", "r²SCAN+rVV10 can choose the wrong magnetic order, or give one to a crystal that really has none."], "caution": "Some of these results are doubtful; see the notes after them.", "structure": {"cell": {"a": 7.526, "b": 9.268, "c": 12.096, "beta": 122.24}, "sites": [["Co", "2a", 0.0005, 0.2481, 0.0012], ["C", "2a", 0.0241, 0.298, 0.4646], ["C", "2a", 0.1416, 0.0843, 0.2544], ["C", "2a", 0.1525, 0.2457, 0.5907], ["C", "2a", 0.1774, 0.4849, 0.6693], ["C", "2a", 0.1762, 0.0945, 0.9166], ["C", "2a", 0.2308, 0.3405, 0.6955], ["C", "2a", 0.2717, 0.006, 0.8585], ["C", "2a", 0.4134, 0.1521, 0.2307], ["C", "2a", 0.4827, 0.0184, 0.8978], ["C", "2a", 0.5532, 0.0632, 0.3322], ["C", "2a", 0.6069, 0.3438, 0.5846], ["C", "2a", 0.625, 0.4927, 0.5825], ["C", "2a", 0.637, 0.1073, 0.0136], ["C", "2a", 0.7109, 0.2733, 0.7045], ["C", "2a", 0.746, 0.4336, 0.1997], ["C", "2a", 0.8453, 0.4885, 0.816], ["C", "2a", 0.9781, 0.4449, 0.4458], ["O", "2a", 0.0284, 0.042, 0.9245], ["O", "2a", 0.2393, 0.2222, 0.9528], ["O", "2a", 0.6602, 0.0773, 0.1203], ["O", "2a", 0.735, 0.2044, 0.9924], ["N", "2a", 0.0555, 0.4634, 0.048], ["N", "2a", 0.2089, 0.1608, 0.1894], ["N", "2a", 0.8269, 0.344, 0.8171], ["H", "2a", -0.024, 0.0917, 0.2197], ["H", "2a", 0.1898, 0.1317, 0.6052], ["H", "2a", 0.2329, 0.4361, 0.2472], ["H", "2a", 0.3293, 0.3038, 0.7955], ["H", "2a", 0.4632, 0.2146, 0.1766], ["H", "2a", 0.5145, 0.2816, 0.4957], ["H", "2a", 0.5482, 0.4469, -0.0082], ["H", "2a", 0.7145, 0.0556, 0.3581], ["H", "2a", 0.7023, 0.1569, 0.7106], ["H", "2a", 0.7623, 0.3176, 0.1985], ["H", "2a", 0.9624, 0.2242, 0.3829]], "relaxed_in": "r²SCAN+rVV10", "starting_structure": "a measured one from the Crystallography Open Database", "slab": {"atoms": 216, "thickness_A": 20.6, "surface_cell": {"a": 7.53, "b": 13.85, "gamma": 94.4}}}, "values": {"mean_surface_energy_J_per_m2": null, "ionisation_energy_eV": null, "electron_affinity_eV": null}, "ground_state": {"method": "r²SCAN+rVV10", "program": "dft", "energy_above_hull_meV_per_atom": 212, "magnetic_order": "ferromagnetic", "kind_of_order_is_decided_in_this_method": false}, "notes_on_the_results": {"notes": ["As cut, the slab has an electric field inside, from a polar cut or from charge that passes between its sides, and it wasn't relaxed. Another termination of this face needn't have one. Such a field tilts a slab's levels, and makes its energy depend on its thickness. So its figures are unreliable, and none is given as a value.", "The remaining notes are on the crystal's structure and ground state.", "The magnetic order is undecided, since the lowest states are too close to rank with confidence. The spins lie 7.5 Å or more apart and hardly couple, so they would be paramagnetic at all but the lowest temperatures."], "on_the_method": {"known_error": "None applies, since it gives no value."}}, "run_times": {"this_property": ["The learned potential PET-OMat, first guess at the structure, which DFT may not use (72 atoms): 39 s on 4 vCPUs (AMD EPYC).", "The learned potential PET-OMat, screening and relaxations of candidate slabs, 9 runs: from 8 s (at most 96 atoms) to 7.7 min (at most 200 atoms, 6 faces) on 16 vCPUs, summing to 34 min.", "r²SCAN+rVV10 single point, 15 runs (spin-polarised): from 38 s (72 atoms, 3×3×3 k-mesh) to 13 min (216 atoms, 30 k-points, cell with vacuum) on 16 vCPUs, summing to 65 min.", "r²SCAN+rVV10 single point, 3 runs (216 atoms, spin-polarised, cell with vacuum): from 12 min to 15 min (both of those: 30 k-points) on 32 vCPUs, summing to 40 min.", "r²SCAN+rVV10 single point with band energies (72 atoms, 12 k-points, bands at 1 k-point, spin-polarised): 24 s on 16 vCPUs (AMD EPYC).", "HSE06 single point with band energies (72 atoms, 12 k-points, bands at 2 k-points, spin-polarised): 90 s on 32 vCPUs (AMD EPYC).", "Together these used 49 vCPU-hours.", "These runs were for 6 cuts of its faces together."]}}